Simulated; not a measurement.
{"formula": "ZnV2O6", "space_group": "C2/m", "property": "point defect", "of": {"defect": "Ni on Zn's site"}, "method": {"name": "HSE06 supercell at one k-point, with the atoms relaxed from where r²SCAN left them after a search in PBEsol, and corrected for its size, with r²SCAN's changes of energy in a larger supercell of 144 atoms", "program": "VASP 6.6.1, with our DFT code for the band gap and the permittivities, and pydefect 0.10.1 for the correction", "known_error": "Twelve levels of V to Ni in five semiconductors, none an oxide or halide, lay 0.2 eV too near the valence band on average and up to 0.75; those tests had no larger supercell and no relaxation in the hybrid."}, "notes": ["Charges from +2 to −2 were calculated, in a supercell of 72 atoms whose images lie 9.6 Å apart. There, at one mean-value k-point, away from Γ, VASP relaxed 27 defect structures with PBEsol, and then, with r²SCAN, the best at each charge that the defect held. A relaxation stops, often at its first step in the second functional, once it is predicted to gain under 4 meV more in the first or 8 meV in the second, and that gain is counted. One that runs out of steps may have up to 50 meV left. The size correction (after Kumagai and Oba) uses a static permittivity of 10 to 27 by axis.", "Where Ni has a partly filled d or f shell, its levels are less sure, since its starting structures and spins are r²SCAN's, and a hybrid too can misplace such a shell.", "An electron that might trap itself beside it wasn't sought. Only the nearest neighbours are listed, so longer bonds may be left out.", "In such a compound of V, HSE06's gap may be too wide as well as too narrow, and the levels' depths err with it.", "The remaining notes are on the crystal's structure and ground state.", "A measured crystal that otherwise matches it is reported with a distortion to a lower symmetry, which the calculated one lacks.", "In our tests on thirteen oxides of pentavalent V, the gap in r²SCAN was from 13% narrower than the measured one to 30% wider, and more often wider."], "values": {"host_band_gap_eV": 3.99, "stable_charges": [1, 0, -1], "transition_levels": [{"charges": "+1/0", "above_valence_band_eV": 0.55, "below_conduction_band_eV": 3.43}, {"charges": "0/-1", "above_valence_band_eV": 3.07, "below_conduction_band_eV": 0.91}], "capture_of_a_carrier": {"charge_before": -1, "captures": "hole", "zero_phonon_line_eV": 3.07, "relaxation_energy_eV": 0.89, "mean_phonon_energy_meV": 84, "huang_rhys_factor": 10.6, "classical_barrier_to_nonradiative_capture_eV": 1.34, "emission_peak_if_radiative_eV": 2.18, "emission_width_at_300_K_eV": 0.67}}, "structure": {"cell": {"a": 9.265, "b": 3.478, "c": 6.632, "beta": 110.34}, "sites": [["Zn", "2a", 0, 0, 0], ["V", "4i", 0.1958, 0, 0.6607], ["O", "4i", 0.0379, 0, 0.7276], ["O", "4i", 0.3059, 0, 0.4325], ["O", "4i", 0.3458, 0, 0.8888]], "relaxed_in": "r²SCAN", "starting_structure": "a calculated one from the Materials Project"}, "ground_state": {"method": "r²SCAN", "program": "our DFT code", "energy_above_hull_meV_per_atom": 4, "magnetic_order": "none"}, "repeats": [{"of": "the study of a defect in HSE06", "report": ["Our DFT code repeated one HSE06 run for each charge that counts, on the structure that was picked from VASP's runs, with its own PAW files. Counting from the valence-band top, it has (+1/0) at 0.60 eV (0.55 eV); (0/−1) at 3.18 eV (3.07 eV). The defect's emission peaks at 2.23 eV (2.18 eV). The band is 0.69 eV wide (0.67 eV) at 300 K, but that keeps the phonons' energy from VASP's forces. The light is that of the transition that was picked from VASP's levels, and its relaxation is 0.95 eV (0.89 eV). VASP's values are in brackets. The relaxations, the gap, the step from the supercell's k-point to the true valence-band top and the permittivity weren't repeated. Our DFT code's orbitals weren't examined, so VASP's runs decide which states count. The larger supercell wasn't repeated, so our DFT code's energies are the first one's, with the changes that VASP found in the larger."], "run_times": {"this_calculation": ["Our DFT code, HSE06 single point, 7 runs (72 atoms, 1 k-point): from 49 s to 3.0 min (spin-polarised) on 16 vCPUs (AMD EPYC), summing to 12 min.", "pydefect, finite-size charge corrections, 5 runs: 3 s each on 4 vCPUs (AMD EPYC), summing to 15 s.", "Our DFT code, r²SCAN single point with band energies (9 atoms, 240 k-points, bands at 26 k-points): 12 s on 4 vCPUs (AMD EPYC).", "Together these used 3.2 vCPU-hours."]}}], "notes_on_the_results": {"notes": ["VASP then relaxed the perfect cell and five of the defect's structures in HSE06, on the same lattice. The perfect cell's atoms moved by up to 0.04 Å, which gained 0.35 eV, and the defect's structures were given the same moves beforehand. The valence-band top is the perfect cell's highest level, moved by r²SCAN's step from its k-point to the true top. The gap of 3.99 eV is HSE06's by our DFT code on r²SCAN's structure, plus the 0.17 eV by which relaxing widened it at the cell's k-point.", "With r²SCAN, VASP also relaxed the states that are stable or nearly so in a larger supercell, of 144 atoms whose images lie 12.6 Å apart, and corrected them likewise. That changed their energies by +0.05 eV at +2, +0.03 eV at +1, +0.01 eV at 0, −0.01 eV at −1 and +0.01 eV at −2. HSE06 wasn't run in that cell, and its energies at those charges are given the same changes.", "As the Fermi level rises through the gap, the defect's charge goes from +1 to 0, then −1. (+1/0) lies 0.55 eV above the valence-band top and 3.43 eV below the conduction-band bottom. (0/−1) lies 3.07 eV above the valence-band top and 0.91 eV below the conduction-band bottom.", "Counting from the valence-band top, the study from r²SCAN's energies, in HSE06's gap of 3.82 eV on r²SCAN's structure, has (+2/+1) at 0.42 eV; (+1/0) at 1.06 eV; (0/−1) at 3.22 eV.", "At a charge of 0, with two unpaired electrons and 87% of the atoms' spin on one Ni, it has 6 O at 1.97 to 2.12 Å, where Zn had 6 O at 1.97 to 2.21 Å. At a charge of −1, with one unpaired electron and 88% of the atoms' spin on one Ni and one V, it has 6 O at 1.98 to 2.27 Å, where Zn had 6 O at 1.97 to 2.21 Å. At a charge of +1, with one unpaired electron and 69% of the atoms' spin on one Ni, it has 6 O at 1.84 to 2.02 Å, where Zn had 6 O at 1.97 to 2.21 Å.", "The defect's own relaxation in HSE06 gained 0.06 eV at +2, 0.04 eV at +1, 0.02 eV at 0, 0.56 eV at −1 and 0.04 eV at −2.", "At a charge of −1 the defect can capture a hole from the valence-band top, which frees 3.07 eV. The atoms then move, by 2.8 amu^½ Å in mass-weighted distance, and give 0.89 eV to phonons, so the emission peaks at 2.18 eV. Of that relaxation, 0.24 eV is the correction for the cell's size, mostly for the ions' polarisation beyond it. The motion and its forces are only those within the cell. By the forces that set off that motion, the phonons' mean energy is 84 meV, and so the Huang–Rhys factor is 11. That makes the band 0.64 eV wide at half its height in the cold, and 0.67 eV at 300 K. The two states' parabolas cross 1.3 eV up, which is the classical barrier to capture without light. Any error in HSE06's gap passes into these energies. Stiff modes rule the phonons' mean energy, so the Huang–Rhys factor is a lower bound. This isn't the light of a transition within Ni's own d or f shells, which wasn't calculated. In our one test, HSE06 put the emission of C in GaN 0.6 eV too low."]}, "run_times": {"this_property": ["Our DFT code, r²SCAN single point (9 atoms, 108 k-points): 6 s on 4 vCPUs (AMD EPYC).", "Our DFT code, HSE06 single point with band energies (9 atoms, 108 k-points, bands at 6 k-points): 59 s on 16 vCPUs (AMD EPYC).", "Our DFT code, r²SCAN single point with band energies (9 atoms, 240 k-points, bands at 4 k-points): 9 s on 4 vCPUs (AMD EPYC).", "Our DFT code, r²SCAN DFPT Γ-point phonons, permittivity and Born charges with their ground state (9 atoms, 144 k-points, further k-points of its own for the field's response): 16 s on 16 vCPUs (AMD EPYC).", "pydefect, finite-size charge corrections, 38 runs: 2 to 4 s each on 4 vCPUs, summing to 97 s.", "Its runs, timed or not, include those on the perfect crystal, and the semilocal search for the defect's structures."]}}